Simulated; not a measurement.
{"formula": "CaF2", "space_group": "Fm-3m", "property": "a dopant's or impurity's charge states, levels and formation energy", "of": {"defect": "Mg on Ca's site"}, "series": ["Guests on Ca's site in CaF2 (Fm-3m)", "Mg on Ca's site in different crystals"], "results": {"r²SCAN": {"method": {"name": "r²SCAN supercell at one k-point, searched from several starting structures in PBEsol, corrected for its size, and set against HSE06's band edges, with the energies of the states that are stable or nearly so from a larger supercell of 117 atoms", "program": "VASP 6.6.1 for the supercells and the alignment of the band edges, and our DFT code for the host's permittivities, gap in HSE06 and competing phases, with our own scripts for the search, the relaxations and the size correction", "known_error": "As it's run here, against 16 measured levels of s and p elements on a site (12 in Si or Ge), this method was 0.09 eV off on average, or 7% of the gap (34% at worst), where guessing mid-gap is 31% off. That passed our mark. It gave no value for 2 more. The tests of the method as it's run here weren't blind: the calculation, and our rules for which values count, were refined after results on those cases had been seen, though nothing was fitted to them. Formation energies were checked only for 8 interstitial 3d metals in Si, and were 0.43 eV (16%) from measured ones on average, and mostly too low.", "formation_energies": "They are VASP's, all raised by 0.06 eV, which is our DFT code's difference from it on single points at a charge of 0, each with its own elements. That is because VASP's PAW files here are lighter."}, "values": {"host_band_gap_in_HSE06_eV": 9.44, "stable_charges": [0, -2], "further_charges_may_be_stable": true, "transition_levels": [{"charges": "0/-2", "above_valence_band_eV": 9.23, "below_conduction_band_eV": 0.21}], "formation_energy_with_fermi_level_at_valence_band_top_eV": {"0": 0.93, "-1": 10.67, "-2": 19.39}, "formation_energy_with_fermi_level_in_mid_gap_eV": 0.93, "growth_for_these_energies": {"favours_the_defect": "most", "chemical_potentials_from_elements_at_0_K_eV": {"Mg": 0.0, "Ca": -1.2}, "in_equilibrium_with": ["solid MgF₂ from the Materials Project"]}}, "bader_charges": {"method": "Bader's partition of r²SCAN's density in our DFT code, on VASP's structures and spins, in units of e. They are usually much smaller than formal charges.", "by_the_cell's_charge": {"+1": {"guest": 1.81, "atom_that_it_replaces": 1.69, "nearest_neighbours": [{"element": "F", "count": 7, "mean_charge": -0.81, "in_the_perfect_crystal": -0.85}]}, "0": {"guest": 1.82, "atom_that_it_replaces": 1.69, "nearest_neighbours": [{"element": "F", "count": 8, "mean_charge": -0.86, "in_the_perfect_crystal": -0.85}]}, "−2": {"guest": 0.59, "atom_that_it_replaces": 1.69, "nearest_neighbours": [{"element": "F", "count": 3, "mean_charge": -0.9, "in_the_perfect_crystal": -0.85}]}}}, "second_code": {"method": "Our DFT code repeated the stable states in r²SCAN as single points on VASP's structures and spins, with its own PAW files and its own energies of the elements. It then searched each for a lower electronic state, with the spin free and the atoms held. The structures, the band edges, any change in a larger supercell and any hydrogen-like estimate are taken from the first calculation, so those aren't checked.", "levels_above_valence_band": {"(0/−2)": {"VASP_eV": 9.23, "dft_eV": 9.19, "difference_as_percent_of_the_gap": -0.5}}, "formation_energy_from_the_elements_in_mid_gap": {"VASP_eV": 2.06, "dft_eV": 2.12, "difference_as_percent": 2.9}, "search_by_charge": {"+1": "It found no state more than 0.05 eV lower.", "0": "It found no state more than 0.05 eV lower.", "−2": "It found no state more than 0.05 eV lower."}}}, "HSE06": {"method": {"name": "HSE06 supercell at one k-point, with the atoms relaxed from where r²SCAN left them after a search in PBEsol, and also from where the other hybrid did, and corrected for its size, with r²SCAN's changes of energy in a larger supercell of 117 atoms", "program": "Our DFT code, after the semilocal runs in VASP 6.6.1, with our own scripts for the search, the relaxations and the size correction", "known_error": "As it's run here, against 18 measured levels of s and p elements on a site (13 in Si or Ge), this method was 0.08 eV off on average, or 9% of the gap (36% at worst), and mostly too high, where guessing mid-gap is 32% off. That passed our mark. The tests of the method as it's run here weren't blind: the calculation, and our rules for which values count, were refined after results on those cases had been seen, though nothing was fitted to them."}, "values": {"host_band_gap_eV": 9.44, "stable_charges": null, "transition_levels": [{"charges": "+1/0", "above_valence_band_eV": null, "below_conduction_band_eV": null}, {"charges": "0/-2", "above_valence_band_eV": 9.24, "below_conduction_band_eV": 0.2}]}}, "DD-RSH-CAM": {"method": {"name": "DD-RSH-CAM supercell at one k-point, with the atoms relaxed from where r²SCAN left them after a search in PBEsol, and also from where the other hybrid did, and corrected for its size, with r²SCAN's changes of energy in a larger supercell of 117 atoms", "program": "Our DFT code, after the semilocal runs in VASP 6.6.1, with our own scripts for the search, the relaxations and the size correction", "known_error": "As it's run here, against 16 measured levels of s and p elements on a site (13 in Si or Ge), this method was 0.10 eV off on average, or 10% of the gap (42% at worst), and mostly too high, where guessing mid-gap is 31% off. That passed our mark. It gave no value for 2 more. The tests of the method as it's run here weren't blind: the calculation, and our rules for which values count, were refined after results on those cases had been seen, though nothing was fitted to them."}, "values": {"host_band_gap_eV": 13.34, "stable_charges": null, "transition_levels": [{"charges": "+2/+1", "above_valence_band_eV": null, "below_conduction_band_eV": null}, {"charges": "+1/0", "above_valence_band_eV": null, "below_conduction_band_eV": null}, {"charges": "0/-2", "above_valence_band_eV": 12.04, "below_conduction_band_eV": 1.31}]}}}, "agreement": "This defect has no settled list of stable charges in HSE06 or DD-RSH-CAM, so the functionals aren't compared on those, or on whether it has donor or acceptor levels. The one level that can be compared is (0/−2): r²SCAN, HSE06 and DD-RSH-CAM put it 98%, 98% and 90% of the way up their gaps, and differ by 8% of the gap. Levels that aren't settled in HSE06 and DD-RSH-CAM are left out of this comparison, and may differ more. These results aren't independent: the hybrids start from r²SCAN's structures and spins, or from each other's, and try no other charge, and r²SCAN takes HSE06's band edges.", "formation_energy_from_the_elements_in_mid_gap": {"about": "The guest comes from its element at 0 K, and any atom that it replaces returns to its own, so no compound limits their chemical potentials. The Fermi level is in the middle of HSE06's gap, and each method has its own lowest charge there. The elements have r²SCAN's structures and magnetic orders in each method, but for weak moments and moves worth under 0.05 eV, and any change that r²SCAN found in a larger supercell is added in each. Unless it's noted otherwise, the r²SCAN and rev-vdW-DF2 values are VASP's, shifted by our DFT code's difference from it on single points in r²SCAN. The HSE06 value comes from the same code and supercells as its levels, with no dispersion forces. The rev-vdW-DF2 value comes from single points in VASP on r²SCAN's structures and spins, at each charge within 0.5 eV of the lowest in r²SCAN. HSE06's and rev-vdW-DF2's formation energies haven't been checked against measurements.", "r²SCAN": {"program": "VASP, shifted towards our DFT code", "charge": 0, "energy_eV": 2.12}, "HSE06": {"program": "our DFT code", "charge": 0, "energy_eV": 2.03, "by_charge_with_fermi_level_at_valence_band_top_eV": {"0": 2.03, "−2": 20.51}}, "rev-vdW-DF2": {"program": "VASP, shifted towards our DFT code", "charge": 0, "energy_eV": 1.99}, "agreement": {"on_the_sign": "they agree", "spread_eV": 0.13, "spread_as_percent_of_the_mean_size": 6}}, "explaining_quantities": {"about": "These are for the first supercell, and the charges that came out stable, except those whose energy is only an estimate. Each functional relaxes from the last one's structure, and stops once it's predicted to gain under 8 meV more (16 in r²SCAN, after its first step), so distances may be a few hundredths of an Å off its own minimum, or still the last one's. One k-point can split bonds that should be equal, by as much as 6% for a soft centre in a narrow gap, and so a splitting of that size doesn't show a real distortion. A guest's move off its site may be false too. Orbitals are Kohn–Sham ones at the supercell's one k-point, which misses the band edges, and count from that functional's own valence-band top with no correction for the cell's charge, so they aren't transition levels. The nearest atoms needn't all be bonded.", "host_band_edges_on_r²SCAN's_structure_with_the_mean_potentials_aligned": {"r²SCAN": {"valence_band_top_eV": 0.0, "conduction_band_bottom_eV": 8.04}, "HSE06": {"valence_band_top_eV": -1.04, "conduction_band_bottom_eV": 8.41}}, "host_static_permittivity_in_r²SCAN_principal_values": [7.2, 7.2, 7.2], "r²SCAN": {"moments_and_shares": "within VASP's atomic spheres", "nearest_atoms_of_the_replaced_atom_Å": {"F": [2.35, 2.35, 2.35, 2.35, 2.35, 2.35, 2.35, 2.35]}, "by_charge": {"+1": {"is_settled": false, "nearest_atoms_Å": {"F": [2.05, 2.05, 2.05, 2.14, 2.18, 2.22, 2.23, 2.84]}, "guest_off_its_site_Å": 0.31, "largest_move_of_a_host_atom_Å": 0.93, "the_cell's_moment_μB": 1, "moment_on_the_guest_μB": 0.0, "highest_filled_orbital": {"eV": -0.08, "percent_on_the_guest": 0}, "lowest_empty_orbital": {"eV": 0.86, "percent_on_the_guest": 0}}, "0": {"nearest_atoms_Å": {"F": [2.08, 2.09, 2.09, 2.1, 2.34, 2.35, 2.42, 2.49]}, "guest_off_its_site_Å": 0.04, "largest_move_of_a_host_atom_Å": 0.28, "the_cell's_moment_μB": 0, "highest_filled_orbital": {"eV": 0.03, "percent_on_the_guest": 0}, "lowest_empty_orbital": {"eV": 8.48, "percent_on_the_guest": 6}}, "-2": {"nearest_atoms_Å": {"F": [2.11, 2.12, 2.15, 2.72, 2.83, 2.87, 2.89], "Ca": [3.33]}, "guest_off_its_site_Å": 0.48, "largest_move_of_a_host_atom_Å": 2.04, "the_cell's_moment_μB": 0, "highest_filled_orbital": {"eV": 6.1, "percent_on_the_guest": 29}, "lowest_empty_orbital": {"eV": 8.58, "percent_on_the_guest": 3}}}}, "HSE06": {"moments_and_shares": "Hirshfeld's and Voronoi's, in our DFT code", "nearest_atoms_of_the_replaced_atom_Å": {"F": [2.35, 2.35, 2.35, 2.35, 2.35, 2.35, 2.35, 2.35]}, "by_charge": {"+1": {"is_settled": false, "nearest_atoms_Å": {"F": [2.04, 2.05, 2.07, 2.13, 2.17, 2.24, 2.25, 2.8]}, "guest_off_its_site_Å": 0.34, "largest_move_of_a_host_atom_Å": 0.96, "the_cell's_moment_μB": 1, "moment_on_the_guest_μB": 0.0, "highest_filled_orbital": {"eV": -0.06, "percent_on_the_guest": 0}, "lowest_empty_orbital": {"eV": 3.11, "percent_on_the_guest": 0}}, "0": {"is_settled": false, "nearest_atoms_Å": {"F": [2.09, 2.09, 2.1, 2.1, 2.36, 2.36, 2.43, 2.49]}, "guest_off_its_site_Å": 0.04, "largest_move_of_a_host_atom_Å": 0.28, "the_cell's_moment_μB": 0, "highest_filled_orbital": {"eV": 0.01, "percent_on_the_guest": 0}, "lowest_empty_orbital": {"eV": 9.9, "percent_on_the_guest": 4}}, "-2": {"is_settled": false, "nearest_atoms_Å": {"F": [2.11, 2.12, 2.15, 2.75, 2.84, 2.88, 2.89], "Ca": [3.34]}, "guest_off_its_site_Å": 0.48, "largest_move_of_a_host_atom_Å": 2.04, "the_cell's_moment_μB": 0, "highest_filled_orbital": {"eV": 6.82, "percent_on_the_guest": 38}, "lowest_empty_orbital": {"eV": 10.02, "percent_on_the_guest": 10}}}}, "DD-RSH-CAM": {"moments_and_shares": "Hirshfeld's and Voronoi's, in our DFT code", "nearest_atoms_of_the_replaced_atom_Å": {"F": [2.35, 2.35, 2.35, 2.35, 2.35, 2.35, 2.35, 2.35]}, "by_charge": {"+2": {"is_settled": false, "nearest_atoms_Å": {"F": [1.92, 1.93, 1.97, 2.0, 2.22, 2.31, 2.58, 2.94]}, "guest_off_its_site_Å": 0.6, "largest_move_of_a_host_atom_Å": 1.51, "the_cell's_moment_μB": 0, "highest_filled_orbital": {"eV": -0.08, "percent_on_the_guest": 0}, "lowest_empty_orbital": {"eV": 10.26, "percent_on_the_guest": 0}}, "+1": {"is_settled": false, "nearest_atoms_Å": {"F": [2.01, 2.02, 2.06, 2.12, 2.17, 2.26, 2.26, 2.8]}, "guest_off_its_site_Å": 0.36, "largest_move_of_a_host_atom_Å": 1.02, "the_cell's_moment_μB": 1, "moment_on_the_guest_μB": 0.0, "highest_filled_orbital": {"eV": 0.06, "percent_on_the_guest": 0}, "lowest_empty_orbital": {"eV": 8.7, "percent_on_the_guest": 0}}, "0": {"is_settled": false, "nearest_atoms_Å": {"F": [2.07, 2.08, 2.08, 2.08, 2.37, 2.37, 2.45, 2.52]}, "guest_off_its_site_Å": 0.04, "largest_move_of_a_host_atom_Å": 0.3, "the_cell's_moment_μB": 0, "highest_filled_orbital": {"eV": 0.01, "percent_on_the_guest": 0}, "lowest_empty_orbital": {"eV": 13.83, "percent_on_the_guest": 3}}, "-2": {"is_settled": false, "nearest_atoms_Å": {"F": [2.01, 2.04, 2.08, 2.93, 3.05, 3.06, 3.09], "Ca": [3.31]}, "guest_off_its_site_Å": 0.61, "largest_move_of_a_host_atom_Å": 2.01, "the_cell's_moment_μB": 0, "highest_filled_orbital": {"eV": 8.53, "percent_on_the_guest": 41}, "lowest_empty_orbital": {"eV": 13.9, "percent_on_the_guest": 14}}}}}, "structure": {"host": {"relaxed_in": "r²SCAN", "relaxed_by": "our DFT code", "cell": {"a": 5.438}, "sites": [["Ca", "4a", 0, 0, 0], ["F", "8c", 0.25, 0.25, 0.25]], "starting_structure": "a measured one from the Crystallography Open Database"}, "defect_in_r²SCAN": {"supercell_vectors_Å": [[-2.719, 5.438, 8.157], [8.157, 5.438, 2.719], [-8.157, 5.438, -2.719]], "the_16_nearest_atoms_from_the_guest_by_charge_Å": {"+1, not settled": [["F", 1.39, 1.43, 0.46], ["F", -1.13, -1.13, 1.29], ["F", -1.14, -1.12, -1.28], ["F", 1.43, -0.96, -1.26], ["F", -0.99, 1.46, -1.28], ["F", -1.01, 1.46, 1.34], ["F", 1.46, -1.02, 1.34], ["F", 1.67, 1.71, -1.54], ["Ca", -2.54, -2.52, 0.02], ["Ca", 0.19, -2.47, -2.68], ["Ca", -2.48, 0.25, -2.72], ["Ca", 0.22, -2.48, 2.72], ["Ca", -2.5, 0.23, 2.71], ["Ca", -2.45, 2.88, 0.0], ["Ca", 2.89, -2.45, -0.01], ["Ca", 0.14, 2.97, 2.72]], "0": [["F", 1.22, -1.17, 1.22], ["F", -1.23, -1.15, -1.23], ["F", -1.21, 1.24, 1.18], ["F", 1.18, 1.24, -1.21], ["F", -1.36, -1.34, 1.35], ["F", 1.35, -1.35, -1.37], ["F", 1.39, 1.43, 1.38], ["F", -1.43, 1.46, -1.42], ["Ca", 2.69, -2.66, -0.02], ["Ca", -2.7, -2.66, 0.0], ["Ca", -0.02, -2.66, 2.7], ["Ca", 0.01, -2.66, -2.72], ["Ca", 2.68, 0.03, -2.7], ["Ca", -2.7, 0.03, 2.69], ["Ca", 2.7, 0.05, 2.69], ["Ca", 0.01, 2.73, 2.68]], "-2": [["F", -1.54, -1.12, 0.9], ["F", 1.1, -1.45, 1.09], ["F", 0.92, -1.15, -1.56], ["F", -1.66, 1.38, -1.66], ["F", 1.24, 1.65, -1.94], ["F", -1.76, -1.41, -1.78], ["F", -1.96, 1.69, 1.27], ["Ca", 2.36, 0.2, 2.34], ["Ca", 2.32, 2.71, -0.19], ["Ca", -0.18, 2.7, 2.34], ["Ca", -0.34, -2.65, 2.38], ["Ca", 2.42, -2.66, -0.31], ["Ca", -3.01, 0.08, 2.39], ["Ca", 2.37, 0.07, -3.03], ["Ca", -0.31, -2.64, -3.05], ["F", 2.2, 2.57, 2.21]]}}}, "notes": {"on all the methods": ["Charges from +2 to −2 were calculated, in a supercell of 60 atoms whose images lie 10.2 Å apart. There, at one mean-value k-point, away from Γ, VASP relaxed 70 defect structures with PBEsol, and then, with r²SCAN, the best at each charge that the defect held. A relaxation stops, often at its first step in the second functional, once it is predicted to gain under 4 meV more in the first or 8 meV in the second (16 after its first step), and that gain is counted. One that runs out of steps may have up to 50 meV left. The size correction (after Kumagai and Oba) uses a static permittivity of 7.2. Of the structures in PBEsol, 40 began from random distortions, at charges of +2, +1, 0 and −2, and twelve of these came to no usable end. Where PBEsol left other forms near the best there, the lowest few were relaxed in r²SCAN too. Last, ten in PBEsol began from the best structure of a nearby charge. That stage found no clearly lower state that is counted. Since the first supercell's size can decide between close structures, four more of them, at charges of 0 and −2, were relaxed in r²SCAN in a larger one too. No clearly lower state came of that.", "An electron that might trap itself beside it wasn't sought.", "This Mg has its usual valence at a charge of 0, so at −2 the last electrons may be trapped on the host's atoms beside it.", "Only the nearest neighbours are listed, so longer bonds may be left out.", "Every value leaves out spin–orbit coupling, which in r²SCAN hardly changes the host's gap.", "The host was relaxed with its symmetry kept. On a coarser k-mesh that both codes took, VASP's gap with the supercell's PAW files differs from our DFT code's in HSE06 by −0.006 eV (−0.1%), and in DD-RSH-CAM by −0.030 eV (−0.2%).", "DD-RSH-CAM's share of exact exchange comes from the electronic permittivity in r²SCAN, and wasn't made self-consistent. Fitted to the screening in the random-phase approximation on r²SCAN's bands, its inverse range is 1.51 Å⁻¹.", "The search can still miss a lower structure. In 91 settled defects of a random sample, twelve further random starting structures at each charge that they held lowered the least energy at some Fermi level by over 0.1 eV in 11, in r²SCAN's first supercell. The median of those falls was 0.4 eV (17% of the gap), and the largest 1.9 eV. Counting unstable charges too, 27 of 424 states fell by over 0.1 eV. This record's values include no such further random structures.", "To scale any error here, 0.1 eV is 1.1% of this crystal's gap in HSE06. The tests and other runs of ours that the methods' notes cite mostly used earlier builds of the programs."], "on r²SCAN": ["Aligned by the mean electrostatic potential, HSE06's valence-band top lies 1.04 eV below r²SCAN's, and its conduction-band bottom 0.37 eV above r²SCAN's, whose gap is 8.04 eV with the supercell's settings. Unless it is said below, a deep level stays put while those edges move, so its depth changes by that edge's shift.", "With r²SCAN, VASP also relaxed the states that are stable or nearly so in a larger supercell, of 117 atoms whose images lie 12.8 Å apart, and corrected them likewise. That changed their energies by +0.13 eV at +2, +0.02 eV at +1, 0.00 eV at 0, −0.04 eV at −1 and +0.14 eV at −2. The results include those changes, while the structures and the relaxation that follows a capture are the first cell's. Any other charge takes the change of the nearest one that was repeated. Counting from the valence-band top, the first cell alone gave (+1/0) at 0.97 eV; (0/−2) at 9.16 eV. Not all of that is settled.", "The level (0/−2) takes more than one electron at once (negative U), and there the charge −1 lies 0.51 eV higher.", "At a charge of 0, it has 8 F at 2.08 to 2.49 Å, where Ca had 8 F at 2.35 Å. At a charge of +1, with one unpaired electron and 86% of the atoms' spin on two F, it has 7 F at 2.05 to 2.23 Å, where Ca had 8 F at 2.35 Å (of which 1 F is now 2.84 Å away), and lies 0.3 Å off the site, and one F atom has moved 0.9 Å towards the defect's site. At a charge of −2, it has 3 F at 2.11 to 2.15 Å, where Ca had 8 F at 2.35 Å (of which 5 F are now 2.72 to 4.04 Å away), and lies 0.5 Å off the site, and one F atom has moved 2.0 Å away from the defect's site.", "At a charge of +2 it or the atoms near it can rearrange, but the best such structure that was found misses being stable by 0.13 eV where it comes nearest: it has 7 F at 1.99 to 2.27 Å, where Ca had 8 F at 2.35 Å (of which 1 F is now 2.94 Å away), and lies 0.4 Å off the site, and one F atom has moved 1.6 Å off its site, and two F have formed a bond of 1.70 Å.", "The following capture's numbers are only for information, and aren't settled, since the energy of one of its two charges isn't. At a charge of +1 the defect can capture an electron from the conduction-band bottom, which frees 8.50 eV. The atoms then move, by 4.7 amu^½ Å in mass-weighted distance, and give 2.60 eV to phonons, so the emission peaks at 5.89 eV. Of that relaxation, 0.63 eV is the correction for the cell's size, mostly for the ions' polarisation beyond it. The motion and its forces are only those within the cell. By the forces that set off that motion, the phonons' mean energy is 46 meV, and so the Huang–Rhys factor is 56. That makes the band 0.82 eV wide at half its height in the cold, and 0.97 eV at 300 K. The two states' parabolas cross 3.3 eV up, which is the classical barrier to capture without light. Any error in HSE06's gap passes into these energies.", "That near the conduction-band bottom, and at so high a charge, (0/−2) may not lie in the gap at all, given the error of the correction for the cell's size.", "At a charge of +1, but for the move of the valence-band top to HSE06's, holes are bound hardly more deeply than in the perfect crystal, if at all, and may lie on the host. So that charge isn't counted. Whether a charge more positive than 0 is stable isn't known, since that turns on an energy that this method can't give.", "These numbers aren't settled, and are only for information. With the Fermi level at the valence-band top, the formation energy came out at 0.11 eV at a charge of +2 and −0.02 eV at +1. Counted from the valence-band top, the runs put the level (+1/0) at 0.95 eV.", "F₂ is taken as no richer than at 1000 K and 1 bar, and all else is at 0 K.", "The level (0/−2) lies inside r²SCAN's own conduction band, and would leave the gap if it moved with that edge to HSE06's. HSE06 often makes so wide a gap too narrow, by a few tenths of an eV or, in the widest, by over 2 eV, so levels may lie further from one edge or both than is given, and one just inside the true gap may be missed. The edges' error also passes into the formation energies of charged states, and of those with a shallow or localised carrier.", "The chemical potentials rest on energies at 0 K in r²SCAN, by our DFT code, of the elements, the host and any competing phases, each relaxed within its symmetry and searched for lower magnetic states in small cells. Those phases were picked from lists of known and predicted crystals by earlier calculations and learned potentials' estimates, so one may have been missed. Unmeasured cells that seem to be only the host with a little of the guest weren't counted.", "The formation energy depends only on the difference between the two chemical potentials, and other pairs may give the same.", "Between the charges +1 and 0 this Mg's Bader charge changes by only 0.01 e, so the carriers that make that difference probably lie mostly on the host's atoms."], "on HSE06": ["Our DFT code then relaxed the perfect cell and eight of the defect's structures in HSE06, on the same lattice. The perfect cell's atoms hardly moved. The valence-band top is the perfect cell's highest level, moved by HSE06's step from its k-point to the true top, and the gap of 9.4 eV is HSE06's by our DFT code.", "The study in r²SCAN has these doubts. At a charge of +1, but for the move of the valence-band top to HSE06's, holes are bound hardly more deeply than in the perfect crystal, if at all, and may lie on the host. So that charge isn't counted. Whether a charge more positive than 0 is stable isn't known, since that turns on an energy that this method can't give. The hybrid started only from its structures and what those became in the other hybrid, so a level beside a charge of +1 isn't settled here either.", "At each structure's end our DFT code searched for a lower electronic state, with the net spin free. The atoms were held in that search, so it can miss a state that is lower only once they have moved. For the states that count it found none more than 0.03 eV lower.", "At a charge of +2 the defect was also relaxed from the structure and spin that it has in DD-RSH-CAM, which gave no clearly lower state that it holds tightly. At a charge of −2 the defect was also relaxed from the structure and spin that it has in DD-RSH-CAM, which gave no clearly lower state that it holds tightly. At a charge of −1 the defect was also relaxed from the structure and spin that it has in DD-RSH-CAM, which gave no clearly lower state that it holds tightly.", "With r²SCAN, VASP also relaxed the states that are stable or nearly so in a larger supercell, of 117 atoms whose images lie 12.8 Å apart, and corrected them likewise. That changed their energies by +0.13 eV at +2, +0.02 eV at +1, 0.00 eV at 0, −0.04 eV at −1 and +0.14 eV at −2. HSE06 wasn't run in that cell, and its energies at those charges are given the same changes. Any other charge takes the change of the nearest one that was repeated.", "As the Fermi level rises through the gap, the defect's charge seems to go from +1 to 0, then −2. (+1/0) isn't settled, and came out 0.89 eV above the valence-band top and 8.56 eV below the conduction-band bottom. (0/−2) lies 9.24 eV above the valence-band top and 0.20 eV below the conduction-band bottom. It takes more than one electron at once (negative U), and there the charge −1 lies 0.49 eV higher.", "Counting from the valence-band top, the study from r²SCAN's energies, in the same gap, has (+1/0) at 0.95 eV; (0/−2) at 9.23 eV. Not all of that study's levels are settled.", "At a charge of 0, it has 8 F at 2.09 to 2.49 Å, where Ca had 8 F at 2.35 Å. At a charge of +1, with one unpaired electron and 95% of the atoms' spin on two F, it has 7 F at 2.04 to 2.25 Å, where Ca had 8 F at 2.35 Å (of which 1 F is now 2.80 Å away), and lies 0.3 Å off the site, and one F atom has moved 1.0 Å towards the defect's site. At a charge of −2, it has 3 F at 2.11 to 2.15 Å, where Ca had 8 F at 2.35 Å (of which 5 F are now 2.75 to 4.04 Å away), and lies 0.5 Å off the site, and one F atom has moved 2.0 Å away from the defect's site.", "At a charge of +2 it can rearrange, but the best such structure that was found misses being stable by 0.23 eV where it comes nearest: it has 7 F at 1.96 to 2.44 Å, where Ca had 8 F at 2.35 Å (of which 1 F is now 2.92 Å away), and lies 0.5 Å off the site, and one F atom has moved 1.5 Å off its site, and two F have formed a bond of 1.48 Å.", "The defect's own relaxation in HSE06 gained 0.19 eV at +2, 0.09 eV at +1, 0.01 eV at 0, 0.03 eV at −1 and 0.03 eV at −2.", "The following capture's numbers are only for information, and aren't settled, since its level isn't. At a charge of +1 the defect can capture an electron from the conduction-band bottom, which frees 8.56 eV. The atoms then move, by 4.9 amu^½ Å in mass-weighted distance, and give 3.22 eV to phonons, so the emission peaks at 5.34 eV. Of that relaxation, 0.65 eV is the correction for the cell's size, mostly for the ions' polarisation beyond it. The motion and its forces are only those within the cell. By the forces that set off that motion, the phonons' mean energy is 57 meV, and so the Huang–Rhys factor is 56. That makes the band 1.01 eV wide at half its height in the cold, and 1.13 eV at 300 K. The two states' parabolas cross 2.2 eV up, which is the classical barrier to capture without light. Any error in HSE06's gap passes into these energies.", "That near the conduction-band bottom, and at so high a charge, (0/−2) may not lie in the gap at all, given the error of the correction for the cell's size.", "HSE06 often makes so wide a gap too narrow, by a few tenths of an eV or, in the widest, by over 2 eV, so levels may lie further from one edge or both than is given, and one just inside the true gap may be missed.", "The search can miss holes that are trapped on separate anions, and the hybrid was given a further start for them only where its notes say so, on one choice of atoms. So a state with several holes may lie lower than any here, by some tenths of an eV or more, which would move or add levels on the valence band's side."], "on DD-RSH-CAM": ["Our DFT code then relaxed the perfect cell and eight of the defect's structures in DD-RSH-CAM, on the same lattice. The perfect cell's atoms hardly moved. The valence-band top is the perfect cell's highest level, moved by DD-RSH-CAM's step from its k-point to the true top, and the gap of 13.3 eV is DD-RSH-CAM's by our DFT code. DD-RSH-CAM's share of exact exchange falls from 100% at short range to 46% at long range, which is the inverse of the crystal's electronic permittivity, and is half way between at 0.3 Å.", "The study in r²SCAN has these doubts. At a charge of +1, but for the move of the valence-band top to HSE06's, holes are bound hardly more deeply than in the perfect crystal, if at all, and may lie on the host. So that charge isn't counted. Whether a charge more positive than 0 is stable isn't known, since that turns on an energy that this method can't give. The hybrid started only from its structures and what those became in the other hybrid, so a level beside a charge of +1 isn't settled here either.", "At each structure's end our DFT code searched for a lower electronic state, with the net spin free. The atoms were held in that search, so it can miss a state that is lower only once they have moved. For the states that count it found none more than 0.03 eV lower.", "At a charge of +2 the defect was also relaxed from the structure and spin that it has in HSE06, which gave no clearly lower state that it holds tightly. At a charge of −2 the defect was also relaxed from the structure and spin that it has in HSE06, which gave no clearly lower state that it holds tightly. At a charge of −1 the defect was also relaxed from the structure and spin that it has in HSE06, which gave no clearly lower state that it holds tightly.", "With r²SCAN, VASP also relaxed the states that are stable or nearly so in a larger supercell, of 117 atoms whose images lie 12.8 Å apart, and corrected them likewise. That changed their energies by +0.13 eV at +2, +0.02 eV at +1, 0.00 eV at 0, −0.04 eV at −1 and +0.14 eV at −2. DD-RSH-CAM wasn't run in that cell, and its energies at those charges are given the same changes. Any other charge takes the change of the nearest one that was repeated.", "As the Fermi level rises through the gap, the defect's charge seems to go from +2 to +1, then 0, then −2. (+2/+1) isn't settled, and came out 2.55 eV above the valence-band top and 10.79 eV below the conduction-band bottom. (+1/0) isn't settled, and came out 3.60 eV above the valence-band top and 9.75 eV below the conduction-band bottom. (0/−2) lies 12.04 eV above the valence-band top and 1.31 eV below the conduction-band bottom. It takes more than one electron at once (negative U), and there the charge −1 lies 0.41 eV higher.", "Counting from the valence-band top, the study from r²SCAN's energies, in HSE06's gap of 9.4 eV, has (+1/0) at 0.95 eV; (0/−2) at 9.23 eV. That puts (+1/0) 8.50 eV and (0/−2) 0.21 eV below HSE06's conduction-band bottom. Not all of that study's levels are settled.", "At a charge of 0, it has 8 F at 2.07 to 2.52 Å, where Ca had 8 F at 2.35 Å. At a charge of +1, with one unpaired electron and 97% of the atoms' spin on two F, it has 7 F at 2.01 to 2.26 Å, where Ca had 8 F at 2.35 Å (of which 1 F is now 2.80 Å away), and lies 0.4 Å off the site, and one F atom has moved 1.0 Å towards the defect's site. At a charge of +2, it has 6 F at 1.92 to 2.31 Å, where Ca had 8 F at 2.35 Å (of which 2 F are now 2.58 to 2.94 Å away), and lies 0.6 Å off the site, and one F atom has moved 1.5 Å off its site, and two F have formed a bond of 1.32 Å. At a charge of −2, it has 3 F at 2.01 to 2.08 Å, where Ca had 8 F at 2.35 Å (of which 5 F are now 2.93 to 4.03 Å away), and lies 0.6 Å off the site, and one F atom has moved 2.0 Å away from the defect's site.", "The defect's own relaxation in DD-RSH-CAM gained 1.32 eV at +2, 0.21 eV at +1, 0.02 eV at 0, 0.22 eV at −1 and 0.13 eV at −2.", "The following capture's numbers are only for information, and aren't settled, since its level isn't. At a charge of +1 the defect can capture an electron from the conduction-band bottom, which frees 9.75 eV. The atoms then move, by 5.1 amu^½ Å in mass-weighted distance, and give 3.80 eV to phonons, so the emission peaks at 5.94 eV. Of that relaxation, 0.68 eV is the correction for the cell's size, mostly for the ions' polarisation beyond it. The motion and its forces are only those within the cell. By the forces that set off that motion, the phonons' mean energy is 65 meV, and so the Huang–Rhys factor is 58. That makes the band 1.17 eV wide at half its height in the cold, and 1.27 eV at 300 K. The two states' parabolas cross 2.3 eV up, which is the classical barrier to capture without light. Any error in DD-RSH-CAM's gap passes into these energies.", "In our tests on seven alkali halides, DD-RSH-CAM's gap was within 0.45 eV of the measured one in five, and 0.8 and 1.3 eV too wide in the two fluorides. So this gap may be too wide, and levels may lie nearer one edge or both than is given.", "The search can miss holes that are trapped on separate anions, and the hybrid was given a further start for them only where its notes say so, on one choice of atoms. So a state with several holes may lie lower than any here, by some tenths of an eV or more, which would move or add levels on the valence band's side.", "This Mg has no valence electron left to give once the defect's charge is 0, so at +2 the further holes are on the host's atoms."]}, "run_times": ["HSE06 single point, with a search for lower states, in our DFT code, 2 runs (60 atoms): 194 to 211 s each on 8 vCPUs (AMD EPYC, Intel Xeon).", "HSE06 relaxation, with a search for lower states, in our DFT code, 10 runs (60 atoms): 82 to 916 s each on 8 vCPUs (AMD EPYC, Intel Xeon).", "HSE06 band edges of the host in our DFT code (3 atoms): 7 s on 16 vCPUs (AMD EPYC).", "DD-RSH-CAM single point, with a search for lower states, in our DFT code, 2 runs (60 atoms): 203 to 270 s each on 8 vCPUs (AMD EPYC, Intel Xeon).", "DD-RSH-CAM relaxation, with a search for lower states, in our DFT code, 11 runs (60 atoms): 139 to 2,045 s each on 8 vCPUs (AMD EPYC, Intel Xeon).", "DD-RSH-CAM band edges of the host in our DFT code (3 atoms): 8 s on 16 vCPUs (AMD EPYC).", "HSE06 single point of a reference in our DFT code, 2 runs (1 to 2 atoms): 13 to 24 s each on 8 vCPUs (AMD EPYC).", "r²SCAN single point, with a search for lower states, in our DFT code, 4 runs (60 atoms): 30 to 165 s each on 8 vCPUs (AMD EPYC, Intel Xeon).", "r²SCAN single point of a reference in our DFT code, 2 runs (1 to 2 atoms): 3 to 4 s each on 8 vCPUs (AMD EPYC).", "G₀W₀ of the host in our DFT code (3 atoms): 6 s on 16 vCPUs (AMD EPYC).", "G₀W₀ of a doped supercell in our DFT code (60 atoms): 210 s on 16 vCPUs (Intel Xeon)."]}